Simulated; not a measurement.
{"formula": "Sr3(PO4)2", "space_group": "R-3m", "property": "a first look at the mean thermal expansion and, from orthorhombic up, each axis's", "method": {"name": "quasi-harmonic phonons in a learned potential, starting from the crystal as relaxed in r²SCAN", "program": "the learned potential PET-OMat", "settings": {"potential": "PET-OMat"}, "run_in": "PET-OMat", "by_quantity": ["bulk modulus: PET-OMat, Reuss's bound at 300 K, on a structure that the potential relaxed and DFT didn't", "Grüneisen parameter: PET-OMat, quasi-harmonic to first order, on a structure that the potential relaxed and DFT didn't, at 300 K", "heat capacity: PET-OMat, quasi-harmonic to first order, at constant pressure, on a structure that the potential relaxed and DFT didn't, at 300 K", "linear thermal expansion: PET-OMat, quasi-harmonic to first order, on a structure that the potential relaxed and DFT didn't, at 300 K; a mean over directions"], "in_general": "The potential, not DFT, relaxes the crystal, whose phonons are calculated with it pulled and pushed. Grüneisen's relation gives the expansion, at the volume of 0 K. A potential's phonons can change erratically with strain. Which axis expands most is often wrong. The potential gives the forces and stresses. Our own scripts relax the crystal and take its compliance and force constants by finite differences, phonopy interpolates those, and the scripts sum over the modes.", "caveats": ["This first-order formula was chosen here over the full quasi-harmonic one because it matched measured expansions better, and this crystal may have been among those compared."]}, "caution": "Some of these results are doubtful; see the notes after them.", "structure": {"cell": {"a": 5.391, "c": 19.821}, "sites": [["Sr", "3a", 0, 0, 0], ["Sr", "6c", 0, 0, 0.2066], ["P", "6c", 0, 0, 0.4067], ["O", "6c", 0, 0, 0.3294], ["O", "18h", 0.156, 0.844, 0.5668]], "relaxed_in": "r²SCAN", "starting_structure": "a measured one from the Crystallography Open Database"}, "values": {"mean_linear_thermal_expansion_at_300_K_by_a_learned_potential_in_10⁻⁶/K": 18.2, "mean_linear_thermal_expansion_from_300_to_1000_K_by_a_learned_potential_in_10⁻⁶/K": null, "mean_Grüneisen_parameter_at_300_K_by_a_learned_potential": 1.91, "thermal_pressure_coefficient_at_300_K_by_a_learned_potential_in_MPa/K": 4.28, "Reuss_bulk_modulus_at_300_K_by_a_learned_potential_in_GPa": "73.5 (and 82.1 at 0 K without vibrations)", "heat_capacity_at_constant_pressure_at_300_K_by_a_learned_potential_in_J/(K·mol_of_atoms)": 18.6, "thermal_expansion_along_a_at_300_K_by_a_learned_potential_in_10⁻⁶/K": 11.7, "thermal_expansion_along_b_at_300_K_by_a_learned_potential_in_10⁻⁶/K": 11.7, "thermal_expansion_along_c_at_300_K_by_a_learned_potential_in_10⁻⁶/K": 31.0}, "notes_on_the_results": {"notes": ["Thermal expansion, quasi-harmonic to first order, in the learned potential PET-OMat, which learned PBE. The potential itself relaxed the crystal, to 13.25 Å³ per atom, and every value here is for that structure, which DFT didn't relax. The phonons are on a dense mesh, with the crystal pulled and pushed a little. The axes are those of its cell in R-3m, with a = 5.46 and c = 20.04 Å. The values along them are very unsure: the length of our pulls alone can part two equivalent directions by 10 × 10⁻⁶/K, as it did when hcp Zr was treated as orthorhombic. It leaves out electrons, spins, defects, melting and other changes of phase, and any anharmonicity beyond the modes' shift with strain.", "At 300 K the mean linear coefficient is 18.2 × 10⁻⁶/K: 11.7 across c and 31.0 along c. The mean coefficient is 13.3 at 100 K, 16.9 at 200 K, 18.8 at 400 K and 19.2 at 500 K. By 700 K its length along an axis has changed by over 1.7%, beyond which this first-order theory isn't trusted. At face value, and if the crystal stays solid, it gives an average of 19.4 from 300 to 1000 K, which isn't counted as a result. The modes and the stiffness are kept as at 0 K, so a real crystal's coefficient usually rises further when hot.", "At 300 K the coefficient is the mean Grüneisen parameter, 1.91, times the heat capacity, 2.24 J/(K cm³), over three times the bulk modulus, 78.7 GPa by Reuss's bound, all at the volume that zero-point motion gives at 0 K. The first two multiply to the thermal pressure coefficient, by which the pressure rises at fixed volume: 4.28 MPa/K.", "The lowest third of the modes, at 109 cm⁻¹ on average and with 58% of their kinetic energy on Sr, have a Grüneisen parameter of 2.93, and add 12.5 × 10⁻⁶/K to the mean coefficient. For the middle third (291 cm⁻¹, 79% on O) those are 1.38 and 5.1, and for the highest (803 cm⁻¹, 71% on O) 0.36 and 0.6.", "If the cell were held, the thermal pressure would grow by 3.56 across c and 5.87 along c, in MPa/K. The compliances that turn that into strain, at the volume of 0 K, are S₁₁ + S₁₂ = 6.02, S₁₃ = −1.65 and S₃₃ = 7.28 per TPa.", "Zero-point motion changes the static crystal's volume by +0.85%, and warming to 300 K by a further +1.21%. That takes the bulk modulus from the static crystal's 82.1 GPa to 73.5. The heat capacity at 300 K is 18.1 J/(K·mol of atoms) at constant volume, and 18.6 at constant pressure."], "on_the_method": {"caveats": ["The phonons are on a dense mesh, with the crystal pulled and pushed a little. The axes are those of its cell in R-3m, with a = 5.46 and c = 20.04 Å. The values along them are very unsure: the length of our pulls alone can part two equivalent directions by 10 × 10⁻⁶/K, as it did when hcp Zr was treated as orthorhombic. It leaves out electrons, spins, defects, melting and other changes of phase, and any anharmonicity beyond the modes' shift with strain."]}}, "run_times": {"this_calculation": ["The learned potential PET-OMat, relaxation (13 atoms): 14 s on 4 vCPUs (AMD EPYC).", "The learned potential PET-OMat, relaxation, and quasi-harmonic phonons in supercells (13-atom unit cell): 2.1 min on 4 vCPUs (AMD EPYC).", "Together these used 9.3 vCPU-minutes."]}}